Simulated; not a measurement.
{"formula": "SrCuN", "space_group": "C2/c", "property": "refractive index and optical absorption", "method": {"name": "r²SCAN by independent particles, moved to HSE06's gap, without excitons, local fields, phonons or spin–orbit coupling", "program": "dft", "known_error": "In our tests on 54 crystals with direct gaps over 1.2 eV, it missed the refractive index measured below the gap by 3% on average, while Abbe numbers were about a quarter too high, and absorption near the edge was often only half the measured."}, "notes": ["The onsets share the error of HSE06's gap. In our tests on 80 compounds of Cu or Ag, HSE06 missed the measured gap by 0.35 eV on average, and was usually too narrow.", "Coordinates of k are in the reciprocal axes of the conventional cell."], "caution": "Some of these results are doubtful; see the notes after them.", "structure": {"cell": {"a": 13.924, "b": 5.345, "c": 8.946, "beta": 103.41}, "sites": [["Sr", "4e", 0, 0.2719, 0.25], ["Sr", "8f", 0.1682, 0.2366, 0.6262], ["Cu", "4c", 0.25, 0.25, 0], ["Cu", "8f", 0.0723, 0.2448, 0.9333], ["N", "4a", 0, 0, 0], ["N", "8f", 0.1615, 0.4797, 0.884]], "relaxed_in": "r²SCAN", "starting_structure": "a guess, made by putting other elements into another crystal's structure, and relaxing or resizing it with learned potentials"}, "values": {"refractive_index_at_long_wavelengths": 2.73, "electronic_permittivity": 7.44, "refractive_index_at_589_nm": 3.21, "refractive_index_at_589_nm_by_polarisation": {"at 43° from c": 3.01, "at 29° from a": 3.34, "along b": 3.29}, "birefringence_at_long_wavelengths": 0.382, "birefringence_at_589_nm": 0.333, "abbe_number": null, "onset_of_direct_absorption_at_1_per_μm_eV": 1.39, "onset_above_band_gap_eV": 0.02, "onset_of_direct_absorption_at_10_per_μm_eV": 2.07, "direct_absorption_at_589_nm_per_μm": 11, "efficiency_of_an_ideal_solar_cell_0.5_μm_thick_by_direct_absorption_percent": 32.7}, "ground_state": {"method": "r²SCAN", "program": "dft", "energy_above_hull_meV_per_atom": 0, "magnetic_order": "none"}, "notes_on_the_results": {"notes": ["Every transition is moved up by 0.79 eV, which makes the least direct gap 1.37 eV, as in HSE06. That is also its band gap.", "The transition across r²SCAN's least direct gap, at the zone-boundary point k = (1, 0, 0), is allowed: its Kane energy 2|p|²/m is 1.51 eV, as a mean over polarisations. That is summed over the 2 transitions within about 0.03 eV of the lowest.", "Some polarisation reaches 1 per μm at 1.37 eV, and at 1.73 eV all of them do, a spread of 0.36 eV. The first polarisation lies nearly perpendicular to the bc plane and the last along b, 90° apart.", "Up to 8 eV, the mean ε₂, smoothed by 0.1 eV, has peaks of 7.5 at 3.0 eV and 6.3 at 4.9 eV.", "Light of 589 nm lies above the direct gap, so the index there is the real part of a complex one, which we haven't tested and which can change fast with the wavelength. The mean index doesn't rise from 656 nm to 486, where it is 3.15 and 3.08, so it has no Abbe number.", "Sunlight (AM1.5G) offers 34.0 mA/cm² above the band gap of 1.37 eV, of which a film 500 nm thick on a mirror, with no reflection at its front, absorbs 33.1. With only the radiative loss of a perfect absorber with that gap, a film's efficiency would be 32.7%. That is as uncertain as the absorption near the edge.", "The shift exceeds the gap that it corrects, so the strength of the absorption near the edge is uncertain.", "The remaining notes are on the crystal's structure and ground state.", "At its size, the gap in r²SCAN is typically 20 to 40% too narrow, by our tests, and can be under half the real one."]}, "run_times": {"this_property": ["HSE06 single point with band energies (18 atoms, 50 k-points, bands at 4 k-points): 37 s on 16 vCPUs (AMD EPYC).", "r²SCAN single point with independent-particle optics (18 atoms, 108 k-points, 197 bands, k·p interpolation between the k-points): 43 s on 16 vCPUs (AMD EPYC).", "r²SCAN single point with independent-particle optics (18 atoms, 108 k-points, 1 k-point for the optics, 55 empty bands): 26 s on 16 vCPUs (AMD EPYC).", "Together these used 28 vCPU-minutes."]}}